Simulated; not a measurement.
{"material": "amorphous SiO₂/largely crystalline HfO₂ with an oxide layer of 50% Be and 50% V, at 10.9×10¹⁴ cations/cm²", "family": "thinner and thicker dipole layers between amorphous silica and largely crystalline hafnia", "design": {"dopant": "V", "codopant": "Be", "share": 50, "cations": 12}, "added_cations_1e14_per_cm2": {"Be": 5.44, "V": 5.44}, "method": "Learned potentials made this structure. NEP89 quenched the two films, and PET-MAD relaxed them, and then, with every mass set to 25 u, melted the middle of the stack at 5000 K, held it at 3200 K for 4.5 ps, cooled it to 1400 K in 9 ps and then to 100 K, and relaxed it. r²SCAN at 500 eV (PAW, Γ point, dipole correction) then relaxed it for up to 12 steps, towards 0.12 eV/Å. Atoms tagged 0 stayed where the potentials put them, and those tagged 2 moved as one body. The undoped stacks' and crystalline oxides' values were calculated beforehand in the DFT code, with the same PAW files. A threshold shift is the vacuum step of a blank, which is the same stack with a layer of HfO₂, less this stack's. The blank's layer has as many cations as this one. What HSE06 adds to the blank is taken from a blank with eight. No cell was tested for whether bonds still join the silica to the hafnia.", "check_against_measurements": "At this dose the method failed its check. With La, Al and Y, mean shifts from the blank were 0.37 V off, where predicting no shift gives 0.29, though the three came out in the measured order. From the stack with no layer, which wasn't the check's zero, they were 0.20 V off. The measured values were interpolated or scaled from other doses, and the other elements and quantities are unchecked at this one. No measured shift was compared for Be. No measured shift was compared for V.", "limits": "There is no silicon channel, gate metal or fixed charge, and the layer was put at the interface by hand. The potentials have no explicit long-range electrostatics. PET-MAD's energies favour large dipoles more than r²SCAN's do, so it probably exaggerates differences between layers. The slab's free faces can set its gap. The melt's height is fixed by an assumed volume for each oxide, which the added thickness mostly repeats.", "note": "This is one small glass. Its step scatters from glass to glass by 0.6 to 1.2 V, depending on the layer, so only the mean of many is a prediction. A state's shares are as the DFT code divides it among the atoms, and another division would give other shares.", "zero_of_the_shifts": "The blank only adds HfO₂ to HfO₂, which should shift nothing, yet its vacuum step lies 0.41 ± 0.05 V from that of the stack with no layer, for an unknown cause. So the zero of these shifts is unsure by about that much, and those from the blank were mostly more negative than the measured ones. This layer's mean shift is negative from the blank and positive from the stack with no layer, so the calculation doesn't show which way it moves a threshold.", "threshold_shift_of_all_cells_V": {"mean": -0.042, "standard_error": 0.078, "cells": 124, "mean_from_the_stack_with_no_layer": 0.357}, "r2SCAN": {"vacuum_step_hafnia_less_silica_eV": -2.614, "slab_gap_eV": 1.311, "highest_filled_state_shares": {"Si": 0.03, "O": 0.94, "Hf": 0.0, "Be": 0.02, "V": 0.0}, "lowest_empty_state_shares": {"Si": 0.0, "O": 0.26, "Hf": 0.03, "Be": 0.0, "V": 0.7}, "threshold_shift_V": 0.852, "largest_force_left_eV_per_angstrom": 0.095, "dopants": {"Be": {"effective_coordination_number": 3.47, "oxygen_bond_angstrom": 1.61, "share_of_its_oxygens_on_Si": 0.31, "share_of_its_oxygens_on_Hf": 0.44}, "V": {"effective_coordination_number": 3.79, "oxygen_bond_angstrom": 1.722, "share_of_its_oxygens_on_Si": 0.08, "share_of_its_oxygens_on_Hf": 0.58}}, "Si_O_Si_bridges": 43, "oxygens_on_one_Si": 10, "O_O_bonds": 0}, "structure_from_the_learned_potentials": {"cell_angstrom": [10.5, 10.5, 30.0], "elements": "Si O O Si O O O O O O O O O O Si O O O O Si O Si O Si O O O Si O O Si O Si Si O O O O O Si O O Si Si Si Si Si O O O O O O Si Si O O O Si Si Si Si O O O O O O Si Si O O O O Hf O O Hf Hf O O Hf O O O O O Hf Hf O O Hf Hf O O Hf O O O O O Hf O O O Hf Hf Hf O O Hf O O O Hf O O O O O O O O Hf O Hf Hf Hf Hf O O O O O O O O Hf Hf Hf Hf O O O Be O O O O Be Be O O O O V O Be V O Be O O V O O V V Be O V O O O O O O", "tags": "100111110011010010000000101011011001100100010100000110010011110011111001221221222221111112221121211121212221121212221122112211212111221212221111111111111111111111111111111111111", "positions_angstrom": [[5.414, 5.135, 9.903], [6.033, 1.217, 6.318], [3.886, 8.082, 8.634], [2.802, 1.346, 12.806], [8.003, 2.255, 11.622], [0.55, 6.478, 11.866], [10.349, 0.242, 9.888], [6.742, 4.36, 10.444], [4.447, 2.524, 8.045], [1.002, 2.716, 5.282], [3.516, 2.702, 12.262], [7.798, 1.325, 14.205], [8.086, 0.843, 8.004], [1.518, 7.826, 9.774], [3.244, 1.565, 8.575], [6.092, 9.52, 7.851], [1.523, 4.096, 11.358], [9.304, 9.105, 8.053], [6.905, 5.936, 6.047], [1.547, 9.244, 5.885], [5.449, 5.414, 8.297], [9.769, 4.477, 8.514], [0.288, 3.91, 7.414], [2.596, 6.413, 6.008], [6.575, 0.137, 12.404], [10.462, 9.365, 5.606], [7.895, 10.123, 10.246], [6.982, 0.121, 7.021], [5.038, 6.248, 13.374], [4.023, 4.381, 10.292], [2.14, 1.703, 5.896], [2.45, 1.752, 14.349], [4.538, 7.046, 12.073], [4.805, 9.402, 8.822], [7.857, 9.764, 5.952], [8.907, 3.363, 9.319], [2.976, 7.419, 11.912], [8.753, 5.523, 7.824], [1.642, 5.239, 5.41], [2.927, 3.404, 10.938], [5.622, 3.816, 6.146], [9.032, 7.354, 5.99], [8.516, 5.862, 6.26], [8.691, 7.353, 17.817], [4.952, 2.414, 6.494], [0.197, 0.057, 11.5], [9.152, 8.893, 6.418], [4.192, 6.049, 5.989], [2.104, 0.169, 5.344], [2.278, 7.878, 5.303], [9.487, 4.816, 5.399], [2.701, 2.136, 9.95], [0.772, 9.074, 11.879], [5.515, 5.344, 6.662], [2.284, 7.912, 8.386], [5.093, 9.692, 10.379], [2.138, 6.531, 7.563], [2.01, 1.713, 7.532], [8.933, 10.349, 9.071], [1.462, 7.715, 11.378], [0.23, 5.074, 11.146], [8.172, 3.613, 10.77], [3.814, 0.082, 8.412], [1.738, 9.137, 7.489], [0.165, 5.318, 9.553], [6.329, 6.711, 15.666], [5.242, 6.549, 10.703], [3.88, 0.146, 12.593], [5.191, 9.95, 11.949], [0.465, 4.179, 5.824], [3.65, 2.209, 5.547], [5.278, 8.447, 12.584], [7.307, 10.026, 24.652], [2.059, 3.015, 24.669], [7.334, 4.651, 20.484], [2.059, 10.02, 24.657], [4.502, 6.512, 24.718], [7.332, 8.416, 20.659], [5.931, 3.016, 23.178], [9.746, 3.019, 24.715], [7.306, 3.023, 24.645], [0.686, 10.021, 23.186], [9.748, 6.522, 24.709], [1.721, 5.083, 18.763], [3.425, 8.02, 18.85], [10.115, 3.332, 18.314], [3.644, 4.309, 14.865], [0.747, 2.725, 15.098], [2.538, 4.935, 20.638], [2.059, 6.522, 24.668], [4.502, 3.01, 24.713], [0.688, 3.022, 23.194], [2.316, 1.184, 20.556], [7.113, 4.002, 15.424], [10.072, 4.77, 22.9], [4.557, 9.92, 18.595], [2.095, 8.268, 22.706], [8.389, 0.474, 18.793], [7.578, 6.221, 18.076], [7.284, 1.75, 16.806], [7.343, 8.27, 22.701], [1.843, 0.869, 17.343], [10.07, 8.272, 22.894], [1.102, 6.53, 21.073], [2.098, 4.773, 22.713], [8.601, 8.271, 24.283], [3.351, 1.263, 24.291], [7.433, 1.121, 20.565], [2.44, 2.639, 16.653], [7.345, 4.778, 22.696], [4.887, 2.937, 19.215], [4.502, 10.013, 24.716], [0.901, 3.214, 20.947], [9.748, 10.021, 24.708], [8.598, 1.27, 24.28], [7.342, 1.271, 22.694], [3.417, 10.008, 20.456], [6.443, 6.478, 20.924], [10.07, 1.274, 22.896], [4.815, 1.264, 22.894], [5.978, 1.152, 19.068], [4.477, 4.923, 19.798], [4.82, 4.767, 22.903], [3.351, 8.262, 24.291], [6.141, 2.949, 21.018], [2.126, 8.25, 20.558], [8.598, 4.77, 24.283], [9.998, 9.92, 19.488], [5.932, 10.016, 23.183], [8.72, 9.991, 21.052], [5.206, 1.952, 15.001], [1.046, 8.712, 18.781], [2.095, 1.275, 22.706], [4.819, 8.264, 22.9], [0.887, 9.967, 21.09], [7.308, 6.522, 24.662], [9.223, 5.206, 20.104], [0.689, 6.521, 23.191], [5.937, 6.517, 23.188], [3.354, 4.764, 24.296], [6.335, 5.141, 16.965], [6.144, 9.919, 17.285], [3.586, 6.77, 20.869], [9.974, 2.709, 13.726], [7.889, 0.535, 11.462], [0.879, 0.984, 19.082], [3.365, 2.931, 20.634], [8.654, 2.809, 20.574], [8.861, 8.118, 19.296], [7.025, 9.091, 16.266], [7.061, 0.616, 17.88], [4.814, 3.57, 17.143], [2.991, 9.726, 17.184], [9.344, 0.389, 12.346], [4.797, 6.251, 17.794], [6.895, 2.314, 15.321], [0.834, 4.631, 15.971], [2.268, 8.326, 17.716], [3.897, 3.01, 15.71], [8.338, 8.471, 16.76], [8.941, 1.839, 13.0], [10.052, 6.516, 17.513], [6.672, 3.981, 18.722], [10.015, 3.68, 19.864], [6.751, 9.209, 14.707], [9.262, 4.538, 11.587], [6.357, 7.39, 14.09], [4.732, 6.784, 19.379], [7.111, 10.426, 13.849], [1.414, 1.015, 12.032], [1.065, 5.734, 17.246], [6.186, 10.022, 21.093], [5.793, 8.261, 19.315], [3.507, 1.33, 18.676], [0.307, 1.152, 16.176], [7.687, 6.936, 13.391], [2.033, 7.025, 16.803]]}, "structure_after_r2SCAN": {"cell_angstrom": [10.5, 10.5, 30.0], "elements": "Si O O Si O O O O O O O O O O Si O O O O Si O Si O Si O O O Si O O Si O Si Si O O O O O Si O O Si Si Si Si Si O O O O O O Si Si O O O Si Si Si Si O O O O O O Si Si O O O O Hf O O Hf Hf O O Hf O O O O O Hf Hf O O Hf Hf O O Hf O O O O O Hf O O O Hf Hf Hf O O Hf O O O Hf O O O O O O O O Hf O Hf Hf Hf Hf O O O O O O O O Hf Hf Hf Hf O O O Be O O O O Be Be O O O O V O Be V O Be O O V O O V V Be O V O O O O O O", "tags": "100111110011010010000000101011011001100100010100000110010011110011111001221221222221111112221121211121212221121212221122112211212111221212221111111111111111111111111111111111111", "positions_angstrom": [[5.41, 5.095, 9.896], [6.033, 1.217, 6.318], [3.886, 8.082, 8.634], [2.816, 1.289, 12.8], [7.98, 2.2, 11.646], [0.522, 6.444, 11.874], [10.339, 0.239, 9.902], [6.726, 4.297, 10.446], [4.447, 2.524, 8.045], [1.002, 2.716, 5.282], [3.497, 2.667, 12.282], [7.766, 1.132, 14.296], [8.086, 0.843, 8.004], [1.497, 7.812, 9.765], [3.244, 1.565, 8.575], [6.092, 9.52, 7.851], [1.517, 4.064, 11.373], [9.304, 9.105, 8.053], [6.905, 5.936, 6.047], [1.547, 9.244, 5.885], [5.449, 5.414, 8.297], [9.769, 4.477, 8.514], [0.288, 3.91, 7.414], [2.596, 6.413, 6.008], [6.607, -0.027, 12.463], [10.462, 9.365, 5.606], [7.891, 10.099, 10.241], [6.982, 0.121, 7.021], [4.898, 6.152, 13.39], [4.017, 4.346, 10.298], [2.14, 1.703, 5.896], [2.463, 1.651, 14.365], [4.492, 6.984, 12.069], [4.805, 9.402, 8.822], [7.857, 9.764, 5.952], [8.912, 3.349, 9.326], [2.945, 7.377, 11.888], [8.753, 5.523, 7.824], [1.642, 5.239, 5.41], [2.919, 3.373, 10.948], [5.622, 3.816, 6.146], [9.032, 7.354, 5.99], [8.516, 5.862, 6.26], [8.504, 7.035, 17.959], [4.952, 2.414, 6.494], [0.192, 0.02, 11.5], [9.152, 8.893, 6.418], [4.192, 6.049, 5.989], [2.104, 0.169, 5.344], [2.278, 7.878, 5.303], [9.487, 4.816, 5.399], [2.705, 2.098, 9.969], [0.751, 9.036, 11.88], [5.515, 5.344, 6.662], [2.284, 7.912, 8.386], [5.103, 9.648, 10.393], [2.138, 6.531, 7.563], [2.01, 1.713, 7.532], [8.927, 10.344, 9.066], [1.43, 7.676, 11.363], [0.216, 5.033, 11.158], [8.164, 3.561, 10.774], [3.814, 0.082, 8.412], [1.738, 9.137, 7.489], [0.155, 5.298, 9.573], [6.133, 6.43, 15.759], [5.248, 6.493, 10.73], [3.906, 0.1, 12.596], [5.201, 9.852, 11.967], [0.465, 4.179, 5.824], [3.65, 2.209, 5.547], [5.245, 8.353, 12.619], [7.151, 9.653, 24.82], [1.903, 2.642, 24.838], [7.162, 4.274, 20.644], [1.904, 9.647, 24.825], [4.347, 6.139, 24.886], [7.147, 8.057, 20.818], [5.776, 2.642, 23.346], [9.591, 2.646, 24.884], [7.151, 2.65, 24.814], [0.531, 9.648, 23.354], [9.592, 6.15, 24.877], [1.53, 4.747, 18.946], [3.235, 7.67, 19.013], [9.969, 2.985, 18.476], [3.611, 4.12, 15.054], [0.7, 2.49, 15.15], [2.371, 4.567, 20.799], [1.903, 6.15, 24.836], [4.347, 2.637, 24.881], [0.533, 2.649, 23.363], [2.132, 0.832, 20.691], [7.119, 3.71, 15.669], [9.916, 4.397, 23.068], [4.358, 9.569, 18.72], [1.939, 7.895, 22.874], [8.181, 0.101, 18.963], [7.356, 5.938, 18.198], [7.124, 1.326, 16.911], [7.188, 7.897, 22.869], [1.676, 0.585, 17.462], [9.914, 7.898, 23.062], [0.931, 6.163, 21.25], [1.942, 4.4, 22.881], [8.446, 7.898, 24.451], [3.195, 0.89, 24.459], [7.241, 0.762, 20.724], [2.367, 2.313, 16.733], [7.189, 4.405, 22.865], [4.719, 2.598, 19.331], [4.346, 9.64, 24.884], [0.722, 2.835, 21.112], [9.592, 9.648, 24.877], [8.442, 0.897, 24.448], [7.186, 0.898, 22.862], [3.237, 9.665, 20.597], [6.261, 6.113, 21.068], [9.915, 0.901, 23.064], [4.66, 0.891, 23.062], [5.787, 0.794, 19.22], [4.294, 4.565, 19.968], [4.665, 4.394, 23.071], [3.195, 7.889, 24.46], [5.975, 2.574, 21.174], [1.942, 7.89, 20.718], [8.443, 4.397, 24.451], [9.811, 9.565, 19.657], [5.777, 9.643, 23.351], [8.547, 9.633, 21.226], [5.166, 1.754, 15.041], [0.846, 8.329, 18.969], [1.939, 0.902, 22.874], [4.663, 7.891, 23.068], [0.716, 9.613, 21.256], [7.153, 6.149, 24.83], [9.032, 4.852, 20.243], [0.534, 6.148, 23.359], [5.782, 6.144, 23.356], [3.198, 4.391, 24.464], [6.153, 4.855, 17.074], [5.939, 9.557, 17.418], [3.419, 6.417, 21.031], [9.93, 2.587, 13.788], [7.886, 0.459, 11.485], [0.691, 0.616, 19.206], [3.192, 2.569, 20.775], [8.493, 2.44, 20.724], [8.669, 7.774, 19.45], [6.894, 8.82, 16.379], [6.859, 0.256, 18.037], [4.699, 3.211, 17.278], [2.751, 9.39, 17.352], [9.339, 0.333, 12.357], [4.598, 5.911, 17.97], [6.848, 2.036, 15.457], [0.71, 4.317, 16.138], [2.058, 7.994, 17.894], [3.805, 2.728, 15.77], [8.19, 8.178, 16.914], [8.91, 1.757, 13.013], [9.844, 6.158, 17.673], [6.497, 3.671, 18.878], [9.845, 3.332, 20.025], [6.677, 9.007, 14.813], [9.257, 4.474, 11.61], [6.221, 7.183, 14.198], [4.557, 6.431, 19.554], [7.086, 10.214, 13.926], [1.415, 0.966, 12.054], [0.88, 5.407, 17.425], [6.015, 9.665, 21.269], [5.596, 7.932, 19.493], [3.317, 0.998, 18.808], [0.233, 0.899, 16.19], [7.548, 6.712, 13.516], [1.847, 6.691, 16.989]]}, "run_times": ["melt and quench of 2 cells with the learned potential PET-MAD, 64 runs (177 atoms): 2,160 to 5,797 s each on 4 vCPUs (AMD EPYC, Intel Xeon).", "r²SCAN relaxation, 128 runs (177 atoms): 133 to 955 s each on 16 vCPUs (AMD EPYC, Intel Xeon).", "HSE06 single point, 4 runs (177 atoms): 702 to 1,275 s each on 16 vCPUs (AMD EPYC, Intel Xeon)."]}